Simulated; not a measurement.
{"formula": "SrLaPt", "space_group": "P4/mmm", "property": "relaxed structure and formation energy", "method": {"name": "r²SCAN", "program": "our DFT code", "known_error": "On alloys and other crystals with few anions or none in our tests, it missed measured formation enthalpies by 0.05 eV per atom and volumes by 1.5% on average. Its competing phases and elements may have used any of our builds. Put on one zero, their energies agreed within 0.13 meV per atom in nine of ten, but about one magnetic run in fifty ended in another state."}, "notes": ["A learned potential took the relaxation's first steps, and DFT finished it. No distortion of lower symmetry was looked for, except any that an order of spins or orbitals brings, so the crystal may be unstable against one.", "The values with spin–orbit coupling rest on a further run, with no atom moved. All the others leave it out. In our tests on six compounds, our DFT code and VASP differed by 0.01 eV per atom on average in the coupling's effect on the formation energy.", "The hull is built from a list of measured and predicted phases of these elements, in the same method. Most of those were relaxed by a learned potential and then loosely by DFT, which in a few left the potential's cell as it was.", "In our tests the cohesive energies of 22 transition metals missed by 0.4 eV per atom on average, and a compound carries its elements' errors in proportion.", "The states at the Fermi level are averaged over about 0.1 eV.", "The formation energy is relative to fcc Sr (ferromagnetic in r²SCAN, unlike the real metal; the moments lower that metal by about 8 meV per Sr atom), double hcp La and fcc Pt."], "values": {"formation_energy_eV_per_atom": -0.843, "energy_above_hull_meV_per_atom": 14, "cohesive_energy_eV_per_atom": 4.65, "band_gap_eV": 0.0, "states_at_fermi_level_per_eV_per_atom": 0.69, "unenhanced_sommerfeld_coefficient_mJ_per_K2_per_mol_of_atoms": 1.62, "density_g_per_cm3": 6.54, "volume_Å3_per_atom": 35.7, "magnetic_order": "none", "formation_energy_with_spin_orbit_eV_per_atom": -0.808, "band_gap_with_spin_orbit_eV": 0.0, "states_at_fermi_level_with_spin_orbit_per_eV_per_atom": 0.67, "dimensions_of_bonding": 3, "is_polar": false, "nearest_neighbours_Å": {"La–Pt": 2.94, "Sr–Pt": 3.09}, "neighbours": {"Sr": "2 Pt at 3.09 Å (180° apart)", "La": "4 Pt at 2.94 Å [square]", "Pt": "4 La at 2.94 Å and 2 Sr at 3.09 Å"}, "lowest_mixture_of_other_formulas": [{"formula": "La4Pt3", "space_group": "R-3c", "share_of_atoms": 0.389, "formation_energy_eV_per_atom": -1.126, "structure_is_from": "Alexandria"}, {"formula": "Sr6Pt", "space_group": "Pnma", "share_of_atoms": 0.389, "formation_energy_eV_per_atom": -0.349, "structure_is_from": "Alexandria"}, {"formula": "LaPt", "space_group": "Cmcm", "share_of_atoms": 0.222, "formation_energy_eV_per_atom": -1.273, "structure_is_from": "the Materials Project"}], "energy_above_that_mixture_meV_per_atom": 14}, "structure": {"cell": {"a": 4.16, "c": 6.19}, "sites": [["Sr", "1a", 0, 0, 0], ["La", "1d", 0.5, 0.5, 0.5], ["Pt", "1b", 0, 0, 0.5]], "relaxed_in": "r²SCAN", "before_relaxation": {"source": "a calculated one from the Alexandria database", "space_group": "P4/mmm", "cell": {"a": 4.167, "c": 6.194}, "sites": [["Sr", "1a", 0, 0, 0], ["La", "1d", 0.5, 0.5, 0.5], ["Pt", "1b", 0, 0, 0.5]]}}, "notes_on_the_results": {"notes": ["Another structure of this formula, one from OQMD in space group Pmmn, lies 5 meV per atom below the crystal, which counts as a tie, and its volume is about 5% larger.", "No lower state came from starting with parallel spins."]}, "run_times": {"relaxation_and_ground_state": ["The learned potential PET-MAD, first guess at the structure, which DFT may not use (3 atoms): 12 s on 4 vCPUs (Intel Xeon).", "Our DFT code, r²SCAN single point, 4 runs (3 atoms): from 5 s (96 k-points, spin-polarised) to 10 s (294 k-points, spin-polarised, light settings) on 4 vCPUs, summing to 30 s.", "Our DFT code, r²SCAN relaxation (3 atoms, 384 k-points, 5 steps): 11 s on 4 vCPUs (Intel Xeon).", "Our DFT code, r²SCAN relaxation (3 atoms, 2,016 k-points, 3 steps): 9 s on 16 vCPUs (Intel Xeon).", "Our DFT code, r²SCAN single point with band energies (3 atoms, 392 k-points, bands at 207 k-points): 8 s on 4 vCPUs (Intel Xeon).", "Our DFT code, r²SCAN single point with density of states (3 atoms, 1,372 k-points): 14 s on 4 vCPUs (Intel Xeon).", "Our DFT code, r²SCAN+SOC single point with density of states (3 atoms, 1,372 k-points): 10 s on 16 vCPUs (AMD EPYC).", "Together these used 10 vCPU-minutes."]}}